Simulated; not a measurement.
{"formula": "RbMo6Se7", "space_group": "R-3", "property": "plasma frequency and Fermi velocity", "method": {"name": "r²SCAN", "program": "The DFT code and BoltzTraP2 26.3.1", "known_error": "In our tests on 28 metals, its plasma frequencies missed the measured ones by 13% in the median and were mostly too high, most of all in the magnets Fe and FeSn, at 1.7 and 2.6 times the measured."}, "notes": ["BoltzTraP2 interpolated the bands from 172 irreducible k-points. The sums over the Fermi surface are at 300 K, without spin–orbit coupling. The plasma frequency is Drude's, unscreened. All electrons are taken to have one mean free path λ, which isn't calculated. Correlations that make electrons heavier are left out."], "values": {"plasma_frequency_eV": 0.89, "rms_fermi_velocity_1e5_m_per_s": 1.32, "resistivity_times_mean_free_path_1e-16_ohm_m2": 99.3, "lowest_plasma_frequency_eV": 0.33, "highest_plasma_frequency_eV": 1.06, "resistivity_times_mean_free_path_along_best_axis_1e-16_ohm_m2": 71.8, "resistivity_times_mean_free_path_along_worst_axis_1e-16_ohm_m2": 429}, "structure": {"cell": {"a": 9.706, "c": 24.736}, "sites": [["Rb", "6c", 0, 0, 0.1318], ["Mo", "18f", 0.0132, 0.1642, 0.5444], ["Mo", "18f", 0.019, 0.1642, 0.3623], ["Se", "6c", 0, 0, 0.2805], ["Se", "18f", 0.0059, 0.3746, 0.2964], ["Se", "18f", 0.011, 0.3712, 0.1194]], "relaxed_in": "r²SCAN", "starting_structure": "a measured one from the Crystallography Open Database"}, "ground_state": {"method": "r²SCAN", "program": "dft", "energy_above_hull_meV_per_atom": 9, "magnetic_order": "none"}, "notes_on_the_results": {"notes": ["The plasma frequency is 1.06 eV in the ab plane and 0.33 along c, with a root mean square of 0.89. On their own k-mesh, these sums have 0.42 states per eV and atom at the Fermi level.", "The resistivity times λ is 71.8 × 10⁻¹⁶ Ω m² in the ab plane and 429 along c, with a harmonic mean of 99.3.", "The remaining notes are on the crystal's structure and ground state.", "The ground state's Fermi level lies about 0.3 eV below a gap of about 1.0 eV, with 4 holes between them for every 28 atoms."]}, "run_times": {"this_property": ["r²SCAN single point with band energies, 5 runs (28 atoms, 4×4×4 k-mesh): from 22 s (bands at 23 k-points) to 6.9 min (bands at 320 k-points) on 16 vCPUs, summing to 11 min.", "BoltzTraP2, band interpolation and Boltzmann transport, 3 runs (28 atoms): from 3 s (5 bands, 23 irreducible k-points) to 3 s (6 bands, 172 irreducible k-points) on 4 vCPUs (AMD EPYC), summing to 9 s.", "Together these used 3.0 vCPU-hours."]}}